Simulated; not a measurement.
{"formula": "Ba4Cu6F19", "space_group": "I23", "property": "relaxed structure and formation energy", "method": {"name": "r²SCAN+U (U = 3 eV on Cu)", "program": "dft", "known_error": "On oxides, oxysalts and halides of mono- and divalent Cu in our tests, each left out of the fit of its elements' energies, it missed measured formation enthalpies by 0.02 eV per atom on average. Its competing phases and elements may have used any of our builds. Put on one zero, their energies agreed within 0.13 meV per atom in nine of ten, but about one magnetic run in fifty ended in another state."}, "notes": ["A learned potential took the relaxation's first steps, and DFT finished it. No distortion of lower symmetry was looked for, except any that an order of spins or orbitals brings, so the crystal may be unstable against one.", "The hull is built from a list of measured and predicted phases of these elements, in the same method. Most of those were relaxed by a learned potential and then loosely by DFT, which in a few left the potential's cell as it was.", "The energies of the metals with a U, and of O₂, F₂ and Cl₂, each have a shift that is fitted to measured formation enthalpies.", "The states at the Fermi level are averaged over about 0.1 eV.", "A label such as F1 counts that element's sites, in the structure's order.", "The formation energy is relative to bcc Ba, Cu's fitted energy and F₂'s fitted energy.", "Our list of phases has no other structure of this formula, so none was compared.", "r²SCAN+U can choose the wrong magnetic order, or give one to a crystal that really has none."], "caution": "Some of these results are doubtful; see the notes after them.", "structure": {"cell": {"a": 9.406}, "sites": [["Ba", "8c", 0.1653, 0.1653, 0.1653], ["Cu", "12e", 0.1621, 0.5, 0], ["F", "2a", 0, 0, 0], ["F", "12d", 0.3394, 0, 0], ["F", "24f", 0.0386, 0.3002, 0.6731]], "relaxed_in": "r²SCAN+U (U = 3 eV on Cu)", "before_relaxation": {"source": "a calculated one from the Alexandria database", "space_group": "I23", "cell": {"a": 9.548}, "sites": [["Ba", "8c", 0.1658, 0.1658, 0.1658], ["Cu", "12e", 0.1589, 0.5, 0], ["F", "2a", 0, 0, 0], ["F", "12d", 0.336, 0, 0], ["F", "24f", 0.037, 0.2988, 0.6679]]}}, "values": {"formation_energy_eV_per_atom": -2.81, "energy_above_hull_meV_per_atom": 25, "band_gap_eV": 0.0, "states_at_fermi_level_per_eV_per_atom": 0.24, "unenhanced_sommerfeld_coefficient_mJ_per_K2_per_mol_of_atoms": 0.57, "density_g_per_cm3": 5.15, "volume_Å3_per_atom": 14.35, "magnetic_order": "ferromagnetic", "kind_of_order_is_decided_in_this_method": true, "net_moment_μB_per_formula_unit": 5.0, "dimensions_of_bonding": 3, "is_polar": false, "nearest_neighbours_Å": {"Cu–F": 1.92, "Ba–F": 2.69}, "neighbours": {"Ba": "10 F at 2.69 to 2.80 Å", "Cu": "6 F (2 at 1.92, 2 at 2.11 and 2 at 2.15 Å) [CuF₆ octahedron, uneven bonds, angles 84 to 104°]", "F1": "4 Ba at 2.69 Å", "F2": "2 Cu at 2.15 Å (91° apart) and 2 Ba at 2.74 Å", "F3": "2 Cu at 1.92 and 2.11 Å (122° apart) and 2 Ba at 2.76 and 2.80 Å"}, "shortest_distances_of_other_pairs_Å": {"Cu–Cu": 3.05, "Ba–Cu": 3.51}, "lowest_mixture_of_other_formulas": [{"formula": "Ba6Cu11F34", "space_group": "P-1", "share_of_atoms": 0.528, "formation_energy_eV_per_atom": -2.725, "structure_is_from": "the Materials Project"}, {"formula": "BaCuF4", "space_group": "Cmc2_1", "share_of_atoms": 0.455, "formation_energy_eV_per_atom": -3.07, "structure_is_from": "the Materials Project"}, {"formula": "Cu", "share_of_atoms": 0.017}], "energy_above_that_mixture_meV_per_atom": 25}, "notes_on_the_results": {"notes": ["Through its 10 F, Ba shares faces with 3 Cu, edges with 3 Ba and 3 Cu, and corners with 6 Ba and 3 Cu. Through its 6 F, Cu shares faces with 2 Ba, edges with 2 Ba and 1 Cu, and corners with 2 Ba and 4 Cu (Cu–F–Cu 122°).", "The lowest calculated mixture of competing phases rests on the fitted energy of Cu, with which that metal's compounds are usually off by 0.1 eV for each of its atoms, and seldom by over 0.3. Alloys and other metal-rich compounds of Cu are left out in r²SCAN+U, and one of them might lower the mixture.", "Occupations of the d shells' natural orbitals, out of 1 for each spin, with U = 3 eV on Cu: Cu, majority 1.00 × 4, 0.99 and minority 1.00 × 4, 0.32.", "The electrons with a U may settle in several states, and this is the lowest that a search found in this cell.", "Its Fermi level lies about 0.2 eV above a gap of about 2.2 eV, with 1 electron between them for every 29 atoms. A functional without exact exchange, or a high symmetry, can spread out a carrier that the real crystal traps.", "The crystal comes out as a metal with its U, which suits insulators: a U favours moments, and an order of charges or orbitals that would open a gap can be missed."]}, "run_times": {"relaxation_and_ground_state": ["The learned potential PET-MAD, first guess at the structure, which DFT may not use (29 atoms): 13 s on 4 vCPUs (AMD EPYC).", "r²SCAN+U single point, 5 runs (29 atoms): from 12 s (4×4×4 k-mesh, light settings) to 20 s (3×3×3 k-mesh, spin-polarised) on 4 vCPUs (AMD EPYC), summing to 79 s.", "r²SCAN+U single point, 15 runs (spin-polarised): from 14 s (29 atoms, 4×4×4 k-mesh, light settings) to 4.6 min (116 atoms, 64 k-points) on 16 vCPUs, summing to 19 min.", "r²SCAN+U search for the lowest filling of the orbitals, 2 runs (29 atoms, 2×2×2 k-mesh, spin-polarised, light settings): 16 s to 1.9 min each on 4 vCPUs (AMD EPYC).", "r²SCAN+U relaxation, 2 runs (spin-polarised): 43 s (29 atoms, 5×5×5 k-mesh, 6 steps) and 12 min (116 atoms, 24 k-points, 11 steps) on 16 vCPUs (AMD EPYC).", "r²SCAN+U single point with band energies, 2 runs (29 atoms, 256 k-points, spin-polarised): 49 s (bands at 9 k-points) and 51 s (bands at 35 k-points) on 16 vCPUs.", "Together these used 9.0 vCPU-hours."]}}